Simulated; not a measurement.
{"formula": "SrLaAgS3", "space_group": "Cmcm", "property": "phonon spectrum", "method": {"name": "harmonic phonons by finite displacements in r²SCAN+rVV10", "program": "Our DFT code for the forces and phonopy 4.13 for the interpolation, with our own scripts for the force constants and sums", "known_error": "In our tests of r²SCAN, 11 of 136 crystals with a measured structure had an imaginary mode, and in 7 crystals whose lowest mode was at 20i to 73i cm⁻¹, VASP's lay within 9 cm⁻¹ of it."}, "notes": ["The force constants are from frozen waves at 6 distinct wavevectors, on a superlattice that is at least 8 Å across.", "The LO–TO splitting is from Born charges and ε∞ found by perturbation theory in our DFT code with r²SCAN.", "The optical frequencies at Γ are without the shift of the longitudinal modes.", "The zone's boundary is listed only where a wave doubles the cell.", "The dispersion's lines are in the reciprocal axes of the conventional cell, and run from Γ up to the wave that doubles the primitive cell. A point with * is interpolated, which is least sure for the lowest branches, and can make a real mode imaginary. At ζ = 0 the longitudinal modes have their shift for that direction. On a superlattice under 10 Å across, a low mode with * can be off by half or more, as one was in our test of HfVGe.", "A negative frequency is an imaginary one.", "Wavevectors q are in the reciprocal axes of the conventional cell. After ≡ comes the shortest equivalent one.", "The remaining notes are on the crystal's structure and ground state.", "r²SCAN+rVV10 puts Cu's and Ag's filled d levels too high, so such a compound's gap is typically 0.6 to 1.1 eV too narrow, and can close."], "caution": "Some of these results are doubtful; see the notes after them.", "values": {"has_imaginary_modes": true, "most_imaginary_frequency_cm-1": -33, "most_imaginary_at": "q = (1, 0, 0) ≡ (0, 1, 0)", "highest_frequency_cm-1": 289, "optical_frequencies_at_gamma_cm-1": [49, 60, 61, 64, 69, 80, 85, 91, 92, 93, 95, 109, 120, 133, 133, 166, 172, 174, 188, 191, 199, 206, 222, 226, 237, 239, 240, 243, 251, 254, 260, 267, 280], "highest_longitudinal_frequency_at_gamma_cm-1": 289, "frequencies_at_zone_boundary_cm-1": {"q = (1, 0, 0) ≡ (0, 1, 0)": [-33, 41, 49, 63, 65, 67, 71, 72, 73, 80, 82, 89, 94, 97, 104, 117, 127, 155, 171, 174, 179, 183, 186, 194, 200, 211, 227, 230, 238, 240, 253, 263, 266, 272, 280, 288], "q = (0, 0, 1/2)": [20, 20, 37, 37, 56, 56, 78, 78, 79, 79, 93, 93, 94, 94, 118, 118, 128, 128, 169, 169, 190, 190, 201, 201, 223, 223, 238, 238, 244, 244, 249, 249, 264, 264, 276, 276], "q = (1, 0, 1/2) ≡ (0, 1, 1/2)": [33, 33, 56, 56, 65, 65, 72, 72, 73, 73, 92, 92, 99, 99, 100, 100, 137, 137, 172, 172, 185, 185, 195, 195, 205, 205, 227, 227, 239, 239, 257, 257, 274, 274, 280, 280], "q = (1/2, 1/2, 0)": [49, 53, 66, 68, 69, 72, 80, 80, 81, 84, 98, 103, 106, 115, 133, 134, 134, 151, 179, 181, 192, 198, 201, 205, 206, 214, 231, 244, 246, 250, 252, 257, 258, 259, 280, 281], "q = (1/2, 1/2, 1/2)": [53, 53, 67, 67, 75, 75, 77, 77, 81, 81, 101, 101, 112, 112, 130, 130, 144, 144, 180, 180, 195, 195, 205, 205, 210, 210, 236, 236, 248, 248, 255, 255, 259, 259, 281, 281]}, "dispersion_cm-1": {"(ζ, 0, 0)": {"ζ = 0": [0, 0, 0, 49, 60, 61, 64, 69, 80, 85, 91, 92, 93, 95, 109, 120, 133, 133, 166, 174, 188, 191, 199, 206, 222, 225, 226, 237, 240, 243, 251, 254, 260, 267, 280, 289], "ζ = 1/2*": [49, 53, 66, 69, 69, 71, 79, 80, 81, 83, 98, 103, 106, 117, 124, 134, 146, 146, 180, 180, 192, 198, 201, 206, 206, 212, 230, 244, 247, 249, 251, 254, 260, 260, 281, 281], "ζ = 1": [-33, 41, 49, 63, 65, 67, 71, 72, 73, 80, 82, 89, 94, 97, 104, 117, 127, 155, 171, 174, 179, 183, 186, 194, 200, 211, 227, 230, 238, 240, 253, 263, 266, 272, 280, 288]}, "(0, ζ, 0)": {"ζ = 0": [0, 0, 0, 49, 60, 61, 64, 69, 80, 86, 91, 92, 93, 95, 109, 120, 133, 148, 166, 172, 174, 188, 191, 199, 206, 225, 237, 239, 240, 243, 251, 254, 259, 267, 280, 288], "ζ = 1/2*": [-16, 32, 41, 47, 61, 62, 62, 70, 78, 85, 85, 90, 95, 102, 105, 112, 138, 148, 168, 173, 176, 186, 189, 196, 203, 217, 232, 234, 238, 240, 255, 260, 263, 269, 280, 288], "ζ = 1": [-33, 41, 49, 63, 65, 67, 71, 72, 73, 80, 82, 89, 94, 97, 104, 117, 127, 155, 171, 174, 179, 183, 186, 194, 200, 211, 227, 230, 238, 240, 253, 263, 266, 272, 280, 288]}, "(0, 0, ζ)": {"ζ = 0": [0, 0, 0, 53, 60, 61, 64, 69, 80, 85, 92, 93, 95, 98, 110, 120, 133, 133, 166, 172, 188, 191, 199, 204, 222, 225, 237, 239, 240, 243, 251, 254, 260, 267, 269, 280], "ζ = 1/6*": [-4, 13, 21, 47, 56, 63, 66, 72, 80, 86, 91, 93, 95, 97, 110, 121, 131, 132, 166, 172, 188, 191, 199, 203, 222, 225, 237, 239, 240, 244, 250, 254, 260, 269, 269, 280], "ζ = 1/4*": [1, 19, 29, 44, 52, 63, 69, 74, 80, 86, 90, 93, 94, 96, 111, 123, 128, 132, 167, 171, 189, 191, 199, 203, 222, 224, 238, 239, 241, 245, 249, 253, 261, 268, 271, 279], "ζ = 1/2": [20, 20, 37, 37, 56, 56, 78, 78, 79, 79, 93, 93, 94, 94, 118, 118, 128, 128, 169, 169, 190, 190, 201, 201, 223, 223, 238, 238, 244, 244, 249, 249, 264, 264, 276, 276]}}, "density_of_states": {"bin_width_cm-1": 20, "percent_of_modes": [0, 2, 7, 14, 11, 9, 6, 2, 3, 11, 7, 6, 12, 8, 2], "percent_imaginary": 0.2}, "mean_frequency_cm-1": null, "zero_point_energy_meV_per_atom": null, "vibrational_entropy_J_per_K_mol_atoms": null, "isochoric_heat_capacity_J_per_K_mol_atoms": null}, "structure": {"cell": {"a": 4.14, "b": 13.256, "c": 10.737}, "sites": [["Ag", "4c", 0, 0.4768, 0.25], ["Sr", "4c", 0, 0.7522, 0.25], ["La", "4a", 0, 0, 0], ["S", "4c", 0, 0.0903, 0.25], ["S", "8f", 0, 0.3571, 0.0689]], "relaxed_in": "r²SCAN+rVV10", "starting_structure": "a calculated one from the Open Quantum Materials Database"}, "ground_state": {"method": "r²SCAN+rVV10", "program": "our DFT code", "energy_above_hull_meV_per_atom": 44, "magnetic_order": "none"}, "notes_on_the_results": {"notes": ["There are imaginary modes at 1 of the 6 wavevectors that were calculated. The lowest calculated mode is 33i cm⁻¹ at the zone-boundary point q = (1, 0, 0) ≡ (0, 1, 0). It has 45% of its kinetic energy on Sr, 27% on La and 18% on S, and moves the atoms mostly along c. Sr moves furthest. So the crystal would distort at 0 K, unless zero-point motion prevents it. Heat can make such a structure stable, which harmonic phonons can't show.", "The sums over the modes don't count as values, since they need every mode to be real. With every imaginary mode, which is 0.2% of all, taken as a real one of the same size, the sums over the zone give a mean frequency of 158 cm⁻¹, a zero-point energy of 29.4 meV per atom, and at 298 K an entropy of 36.2 and a heat capacity of 23.5 J/(K·mol of atoms). The lowest gap in the spectrum runs from 155 to 166 cm⁻¹."]}, "run_times": {"this_property": ["Our DFT code, r²SCAN+rVV10 single point (12 atoms, 96 k-points): 38 s on 4 vCPUs (Intel Xeon).", "Our DFT code, r²SCAN+rVV10 single point, 56 runs: from 6 s (12 atoms, 96 k-points) to 60 s (24 atoms, 48 k-points) on 16 vCPUs, summing to 29 min.", "Our DFT code, r²SCAN DFPT permittivity and Born charges with their ground state (12 atoms, 81 k-points, further k-points of its own for the field's response): 17 s on 16 vCPUs (AMD EPYC).", "phonopy, phonon spectrum and thermal properties from given force constants (12 atoms): 3 s on 4 vCPUs (AMD EPYC).", "phonopy, phonon density of states from given force constants (12 atoms): 2 s on 4 vCPUs (AMD EPYC).", "phonopy, phonon dispersion from given force constants (12 atoms): 2 s on 4 vCPUs (AMD EPYC).", "Together these used 8.0 vCPU-hours."]}}